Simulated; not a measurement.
{"formula": "Ag2Al2Se3S", "space_group": "C2", "property": "refractive index and optical absorption", "method": {"name": "r²SCAN by independent particles, moved to HSE06's gap, without excitons, local fields, phonons or spin–orbit coupling", "program": "dft", "known_error": "In our tests on 54 crystals with direct gaps over 1.2 eV, it missed the refractive index measured below the gap by 3% on average, while Abbe numbers were about a quarter too high, and absorption near the edge was often only half the measured."}, "notes": ["The onsets share the error of HSE06's gap. In our tests on 80 compounds of Cu or Ag, HSE06 missed the measured gap by 0.35 eV on average, and was usually too narrow.", "The remaining notes are on the crystal's structure and ground state.", "r²SCAN puts Cu's and Ag's filled d levels too high, so such a compound's gap is typically 0.6 to 1.1 eV too narrow, and can close."], "structure": {"cell": {"a": 12.224, "b": 5.982, "c": 5.884, "beta": 118.28}, "sites": [["Ag", "4c", 0.1159, 0, 0.842], ["Al", "4c", 0.1233, 0.4893, 0.3776], ["Se", "2a", 0, 0.707, 0], ["Se", "4c", 0.2539, 0.7352, 0.7203], ["S", "2b", 0, 0.2961, 0.5]], "relaxed_in": "r²SCAN", "starting_structure": "a calculated one from the Open Quantum Materials Database"}, "values": {"refractive_index_at_long_wavelengths": 2.39, "electronic_permittivity": 5.71, "refractive_index_at_589_nm": 2.53, "refractive_index_at_589_nm_by_polarisation": {"at 8° from a": 2.49, "nearly perpendicular to the ab plane": 2.55, "along b": 2.56}, "birefringence_at_long_wavelengths": 0.067, "birefringence_at_589_nm": 0.067, "abbe_number": null, "onset_of_direct_absorption_at_1_per_μm_eV": 2.69, "onset_above_band_gap_eV": 0.18, "onset_of_direct_absorption_at_10_per_μm_eV": 3.95, "direct_absorption_at_589_nm_per_μm": 0, "efficiency_of_an_ideal_solar_cell_0.5_μm_thick_by_direct_absorption_percent": 9.3}, "ground_state": {"method": "r²SCAN", "program": "dft", "energy_above_hull_meV_per_atom": 3, "magnetic_order": "none"}, "notes_on_the_results": {"notes": ["Every transition is moved up by 0.54 eV, which makes the least direct gap 2.50 eV, as in HSE06. That is also its band gap.", "The transition across r²SCAN's least direct gap, at Γ, is allowed: its Kane energy 2|p|²/m is 2.3 eV, as a mean over polarisations.", "Some polarisation reaches 1 per μm at 2.53 eV, and at 2.87 eV all of them do, a spread of 0.34 eV.", "Up to 10 eV, the mean ε₂, smoothed, has peaks of 8.0 at 5.2 eV, 7.8 at 6.2 eV and 8.6 at 7.4 eV.", "The mean index rises by 0.1499 from 656 to 486 nm, for an Abbe number of 10.2, which doesn't count, since the crystal absorbs at or near those wavelengths.", "Sunlight (AM1.5G) offers 6.1 mA/cm² above the band gap of 2.50 eV, of which a film 500 nm thick on a mirror, with no reflection at its front, absorbs 4.6. With only the radiative loss of a perfect absorber with that gap, a film's efficiency would be 9.3%."]}, "run_times": {"this_property": ["HSE06 single point with band energies (8 atoms, 60 k-points, bands at 3 k-points): 44 s on 16 vCPUs (AMD EPYC).", "r²SCAN single point with independent-particle optics, 2 runs (8 atoms, 96 k-points): 9 s (1 k-point for the optics, 15 empty bands) and 2.8 min (36 empty bands) on 4 vCPUs (AMD EPYC).", "Together these used 24 vCPU-minutes."]}}